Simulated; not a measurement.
{"formula": "PbTiO3", "space_group": "Pm-3m", "property": "orbital make-up of the electronic states", "method": {"name": "r²SCAN, with Löwdin's projections of the states", "program": "our DFT code", "known_error": "In our tests on 61 crystals, our DFT code and VASP agreed within 0.05 eV on a centre and 1 point on a share nine times in ten, but another choice of orbitals often changes a share by 10 to 60% of itself, and typically moves a centre by 0.1 eV, or by 0.3 for an early metal's d and 0.7 for a metal's p."}, "notes": ["Our DFT code projects the states on free atoms' orbitals, made orthogonal by Löwdin's method, and our own script averages over energy, so counts and shares are approximate.", "A shell's centre is the mean energy of the middle 80% of its filled states, over all its element's atoms, and its marks are the means around their 10% and 90% points. Its count includes its share of the bonds, so a formally empty shell has one too.", "What a shell has below the lowest energy that is counted, as in the 2s bands of N, O and F, is left out, so its count can be short.", "Energies are from the valence-band top, and states are counted down to −12 eV, or −17 for Pb 6s. A shell may have gaps between its marks, so its centre is a mean and needn't be a level. Weight in a distant band can pull a mark far out, and the centre too.", "The shares of the highest filled and the lowest empty state are means over any states that are degenerate with them. Those within 0.3 eV can differ, since a flatter band nearby can outweigh that state.", "The rest of the states lies in shells that aren't named, such as most elements' outer s, or in no orbital, as between the atoms. Most metals' empty p shells aren't projected on, so their neighbours' counts and shares take in part of that weight.", "These states are calculated without spin–orbit coupling, which would split Pb 6p.", "The remaining notes are on the crystal's structure and ground state.", "A real form can lie above another if it is made at high pressure or temperature. DFT can also misrank two forms, as r²SCAN puts rutile above anatase, and hcp Co above bcc.", "The gap in r²SCAN is typically 20 to 30% too narrow, by our tests."], "caution": "The crystal's structure or ground state is in some doubt; see the notes after the results.", "structure": {"cell": {"a": 3.935}, "sites": [["Pb", "1a", 0, 0, 0], ["Ti", "1b", 0.5, 0.5, 0.5], ["O", "3c", 0, 0.5, 0.5]], "relaxed_in": "r²SCAN", "starting_structure": "a measured one from the Crystallography Open Database"}, "values": {"filled_shells": {"Pb 6s": {"electrons_per_atom": 1.9, "centre_eV": -5.67, "lower_mark_eV": -7.6, "upper_mark_eV": -1.0}, "Pb 6p": {"electrons_per_atom": 0.8, "centre_eV": -3.66, "lower_mark_eV": -5.2, "upper_mark_eV": -1.6}, "Ti 3d": {"electrons_per_atom": 1.9, "centre_eV": -3.72, "lower_mark_eV": -5.5, "upper_mark_eV": -1.7}, "O 2p": {"electrons_per_atom": 4.9, "centre_eV": -2.68, "lower_mark_eV": -4.9, "upper_mark_eV": -0.9}}, "shares_within_0.3_eV_of_the_valence_band_top_percent": {"O 2p": 70, "Pb 6s": 26, "Pb 6p": 2, "Ti 3d": 1, "the rest": 1}, "shares_within_0.3_eV_of_the_conduction_band_bottom_percent": {"Ti 3d": 96, "O 2p": 4}, "shares_of_the_highest_filled_state_percent": {"O 2p": 73, "Pb 6s": 26, "the rest": 1}, "shares_of_the_lowest_empty_state_percent": {"Ti 3d": 100}}, "ground_state": {"method": "r²SCAN", "program": "our DFT code", "energy_above_hull_meV_per_atom": 30, "magnetic_order": "none"}, "notes_on_the_results": {"notes": ["The remaining notes are on the crystal's structure and ground state.", "The crystal lies 30 meV per atom above another structure of this formula, a measured one (COD 2107521) in space group P4mm."]}, "run_times": {"this_property": ["Our DFT code, r²SCAN single point with density of states (5 atoms, 7×7×7 k-mesh, 14×14×14 k-mesh for the density of states): 9 s on 4 vCPUs (AMD EPYC)."]}}